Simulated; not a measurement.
{"formula": "BaCuB2O5", "space_group": "C2", "property": "the electronic and static permittivities, Born charges and optical vibrations at Γ", "method": {"name": "a repeat of the dielectric response, starting from the crystal as relaxed in r²SCAN+U (U = 3 eV on Cu)", "program": "VASP 6.6.1", "the_first_calculation_was_run_in": "r²SCAN+U, with HSE06's ε∞", "as_run": ["The repeat took the electronic permittivity from our DFT code, so it doesn't test that."], "by_quantity": ["static permittivity: r²SCAN+U, with HSE06's ε∞; with our DFT code's ε∞"], "the_first_calculation_in_general": "Perturbation theory gives the electronic permittivity and, except in most magnets, the Born charges. Where it can't take the ground state's functional, another stands in. Harmonic vibrations give the ions' part. Against measurements, r²SCAN's electronic permittivity was typically 5% off (HSE06's 2%), at worst 31% high or 66% low, and the top frequency 3%. Across 120 crystals, r²SCAN's static permittivity was typically 4% off below 20, and 21% above. Our DFT code gives the electrons' response and force constants. A repeat uses VASP. Our own scripts take slopes where runs give only forces or Berry phases, impose symmetry and sum rules, find the modes, and apply Gonze and Lee's formulas."}, "notes": ["The repeat took the electronic permittivity from our DFT code, so it doesn't test that."], "structure": {"cell": {"a": 6.468, "b": 9.171, "c": 4.016, "beta": 96.37}, "sites": [["Ba", "2a", 0, 0, 0], ["Cu", "2b", 0, 0.5892, 0.5], ["B", "4c", 0.1792, 0.3041, 0.403], ["O", "2b", 0, 0.2344, 0.5], ["O", "4c", 0.1876, 0.7237, 0.7578], ["O", "4c", 0.2157, 0.4479, 0.4671]], "relaxed_in": "r²SCAN+U (U = 3 eV on Cu)", "starting_structure": "a measured one from the Crystallography Open Database"}, "values": {"static_permittivity": "7.6 (with our DFT code's ε∞)", "lowest_optical_vibration_at_Γ_in_cm⁻¹": 97, "highest_vibration_at_Γ_without_the_longitudinal_shift_in_cm⁻¹": 1336, "highest_vibration_at_Γ_with_the_longitudinal_shift_in_cm⁻¹": 1459}, "notes_on_the_results": {"notes": ["VASP calculated the Born charges from Berry phases, and the vibrations at Γ from displacements, in r²SCAN+U, for the crystal as our DFT code relaxed it, in its magnetic order.", "Born charges in e, as means over directions: Ba +2.66, Cu +1.93 (principal values +0.99, +2.36 and +2.43), B +2.12 (principal values +0.50, +2.68 and +3.17), O1 −1.71 (principal values −2.79, −1.58 and −0.76), O2 −1.81 (principal values −2.76, −1.44 and −1.22), O3 −1.75 (principal values −2.52, −1.59 and −1.13).", "Optical vibrations at Γ, without the longitudinal shift, run from 97 to 1336 cm⁻¹, and number 24. The lowest one's kinetic energy is 53% Ba, 24% Cu and 19% O, and the highest one's 75% B and 24% O. With our DFT code's electronic permittivity, the highest frequency with the field of a long polar wave is 1459 cm⁻¹.", "With our DFT code's electronic part, whose mean is 2.93, VASP's charges and vibrations give a static permittivity of 8.93 along b, and from 6.34 to 7.46 in the plane of a and c, with a mean of 7.58. The polar vibrations' mean frequency, weighted by what each adds and taken over inverse squares, is 143 cm⁻¹."]}, "run_times": {"this_calculation": ["VASP, r²SCAN+U forces in one displaced cell for Γ phonons, 27 runs (9 atoms, 120 k-points, spin-polarised): 2.9 to 7.5 min each on 16 vCPUs, summing to 1.8 h.", "VASP, r²SCAN+U single point with Berry-phase polarisation, 28 runs (9 atoms, 175 k-points, spin-polarised): 3.8 to 11 min each on 16 vCPUs, summing to 2.4 h.", "Together these used 67 vCPU-hours."]}}